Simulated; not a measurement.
{"property": "core-level binding energies and their shifts (XPS)", "surface": "amorphous InGaZnO₄ with 6.9 OH per nm²", "species": "AcOH (acetic acid), adsorbed whole. 1 of its O is bonded to 1 Ga of the surface. It donates 1 hydrogen bond.", "structure_from": "r²SCAN+rVV10 in our DFT code relaxed it, after a search with a learned potential. It's the lowest structure found in which the adsorbate stays whole, and its reactions, which may lead lower, weren't searched for. In that functional it lies at -1.39 eV from the clean slab and the free adsorbate.", "series": ["Core levels after adsorption of AcOH on hydroxylated amorphous oxides, changing the oxide"], "slab": "The slab was cut from a glass that the learned potential PET-MAD-S 1.6 quenched from the melt, and that r²SCAN+rVV10 relaxed to zero stress. Its lower part is held, and carries three split water molecules. That potential placed the water, and annealed the slab, and r²SCAN+rVV10 then chose among several forms. Here its cell has 57 O, 12 Zn, 12 In, 12 Ga, 18 H and 2 C in all, on 1.16 nm², which makes 0.86 of the added species per nm². This is one patch of 1.2 nm² of one glass, whose sites differ from each other and from other patches'. The clean face is metastable, as a rearranged form of a slab of 105 atoms lies about 0.4 eV lower in r²SCAN+rVV10.", "definition": "A binding energy is the energy that takes one electron out of that atom's core shell, with the other electrons relaxed and the nuclei held, as in the main line of an X-ray photoelectron spectrum (XPS). It counts from the clean face's vacuum level, with the substrate's own lines held where they are on the clean face, as spectra are aligned in practice. A measured spectrum counts from the sample's Fermi level, and so lies several eV lower, so it's the distances between the lines here, the substrate's included, that compare with one. A shift is this line less the other, so that a positive one is a higher binding energy. Its initial-state part is the change in the depth of the shell's Kohn–Sham level without a hole, and its final-state part is the rest, which is negative where the hole is better screened. Satellites, multiplets and vibrations are left out.", "method": "Plane-wave PAW DFT in VASP 6.6.1, in r²SCAN, HSE06 and PBEsol, all on that one structure, with a cutoff of 450 eV, real-space projectors, Gaussian smearing of 0.05 eV, the Γ point, and the Coulomb kernel cut off across the vacuum. The PAW files are O, Zn, In_d, Ga_d, H and C. Each energy is the difference of two self-consistent total energies, with and without the hole (ΔSCF). The hole is spherical and has no spin, and the rest of the core is frozen. The runs have no spin. The electron leaves the slab. Our own classical correction turns the thin slab, with a hole in every cell, into a thick solid with one hole. It treats the hole as a charge in a layered dielectric (after Komsa and Pasquarello, Phys. Rev. Lett. 110, 095505, 2013), whose permittivity is the slab's own answer to a field in r²SCAN. With a hole the bands' fillings are held, with few or no empty bands, so VASP's warnings of too few bands and of their order are expected. The energy is minimised until a step gains under 3 meV, or for at most 16 steps (twice, if those still gain over 30), in PBEsol from the ground state's orbitals, and then in each other functional from the last one's. That aims at the state which grows out of the ground state, though where the hole pulls an empty level down, electrons can drift into it. Charges are Bader's, from critic2, and count the hole's own. They're only a rough guide to a shift, since a hole makes its atom's basin swell, and the border between two atoms of one element moves easily. So a species' gain of Bader electrons overstates what the hole draws from the slab, most of all where its atom is bonded to the surface. A bond here is a distance within about 0.4 Å of the sum of two covalent radii.", "scale": "The calculation gives only differences, so each functional is made to match one measured line of each element, which no shift depends on: O 1s at 539.9 eV in H2O gas (as given by Ozaki et al., 2016); C 1s at 290.84 eV in CH4 gas (as given by Wang and Chong, 2025); Ga 2p3/2 at 1116.4 eV from the Fermi level in gallium (as given by the X-Ray Data Booklet), with HSE06 made to match r²SCAN on GaMe3 gas instead; In 3d5/2 at 443.9 eV from the Fermi level in indium (as given by the X-Ray Data Booklet), with HSE06 made to match r²SCAN on InMe3 gas instead; Zn 2p3/2 at 1021.8 eV from the Fermi level in zinc (as given by the X-Ray Data Booklet), with HSE06 made to match r²SCAN on ZnMe2 gas instead. ", "known_errors": "Our lab check was on OH, water and small molecules on oxides, half of them on TiO₂. r²SCAN missed 14 measured shifts between two lines of one element in one sample by 0.30 eV on average, or 11% of their mean size (HSE06 by 0.31 eV and PBEsol by 0.29 eV), and by 1.1 at most, and had the right sign in 14 of the 14 of 0.2 eV or more. It missed 4 distances between lines of unlike elements by 0.34 eV on average, or 0.16% (HSE06 by 0.26 eV and PBEsol by 0.53 eV), and by 0.5 at most. That met our own marks. It had no case like this one, with such a species on this sort of substrate, so these values' errors may be larger. The scale of Ga, In and Zn is set in a metallic crystal, and carries over to other materials less well. On such scales r²SCAN's binding energies of gases were off from measurements by -0.1 to +0.1 eV for Sn, -1.2 to -0.3 eV for Ti, -1.1 to -0.3 eV for Cr, +0.3 to +0.4 eV for Fe and +0.2 to +0.9 eV for Co (at most 0.3%), and no other element was tested. A distance between such a line and another element's has that error too, and shifts between like compounds should be surer. On the molecules by which we chose the PAW files, r²SCAN's shifts differed on average from those of all-electron PySCF, whose whole core relaxes, by 0.03 eV for O (2%; 8 molecules; 0.05 eV in the final-state part alone), 0.05 eV for C (1%; 10 molecules; 0.03 eV in the final-state part alone), 0.04 eV for Ga (2%; 4 molecules; 0.29 eV in the final-state part alone), 0.04 eV for In (2%; 3 molecules; 0.08 eV in the final-state part alone) and 0.14 eV for Zn (6%; 3 molecules; 0.29 eV in the final-state part alone). In tests on a few insulators and semiconductors, a line moved by 0.03 eV on average and 0.16 at most with the holes twice as far apart, at the same coverage (21 holes, in PBEsol); by 0.03 eV on average and 0.10 at most with a thicker slab (9 holes, in PBEsol); by 0.01 eV on average and 0.08 at most with a finer k-mesh (15 holes, in PBEsol); by 0.03 eV on average and 0.13 at most with a cutoff of 600 eV and exact projectors (9 holes, in r²SCAN). Between our thin slabs of one compound, the distance of the substrate's own lines from each other varies by up to about 0.4 eV (0.7 in SrTiO₃). No shift of a surface species from a free molecule was checked against measurements, and such a one also has the error of the face's vacuum level. The lines are for this coverage, and include the field of the species in the other cells. In three PBEsol tests outside metals, a quarter of the coverage moved a line by 0.14 to 0.37 eV, or 14 to 27% of the species' change to the vacuum level. A line also depends on its structure: bonds 0.02 Å shorter moved one molecule's Hf 4f by 0.22 eV.", "substrate": {"about": "Its own lines are of a hole on one atom near the clean slab's middle, which is only 5 Å under its outermost atoms, moved by their initial-state shifts to the mean of that element's atoms there.", "binding_energy_eV": {"In 3d5/2": {"r²SCAN": 448.97, "HSE06": 449.05, "PBEsol": 448.82}, "Ga 2p3/2": {"r²SCAN": 1121.72, "HSE06": 1121.84, "PBEsol": 1121.49}, "Zn 2p3/2": {"r²SCAN": 1025.85, "HSE06": 1025.97, "PBEsol": 1025.75}, "O 1s": {"r²SCAN": 534.55, "HSE06": 534.54, "PBEsol": 534.64}}, "standard_deviation_of_those_atoms'_levels_in_r²SCAN_eV": {"In": 0.35, "Ga": 0.36, "Zn": 0.21, "O": 0.43}, "electronic_permittivity_in_the_slab's_middle_in_r²SCAN": 4.0, "change_of_the_vacuum_level_from_the_clean_face's_in_r²SCAN_eV": -0.42}, "lines": [{"line": "O 1s", "atom": "O1", "which_is": "O in AcOH, bonded to C, and to Ga of the surface", "atoms_like_it_with_itself": 1, "bond_lengths_ang": {"C": [1.25], "surface Ga": [2.17]}, "height_over_the_clean_face's_outermost_heavy_atom_ang": -0.2, "binding_energy_eV": {"r²SCAN": 537.21, "HSE06": 537.25, "PBEsol": 537.13}, "shifts": [{"from": "the substrate's own line", "eV": {"r²SCAN": 2.66, "HSE06": 2.71, "PBEsol": 2.49}, "initial-state_part_in_r²SCAN_eV": 1.18, "final-state_part_in_r²SCAN_eV": 1.48}, {"from": "free AcOH's O bonded to C", "eV": {"r²SCAN": -0.98, "HSE06": -0.95, "PBEsol": -1.13}, "initial-state_part_in_r²SCAN_eV": 0.66, "final-state_part_in_r²SCAN_eV": -1.64}], "in_r²SCAN": {"bader_charge_without_and_with_the_hole_e": [-1.27, -0.73], "species'_gain_of_bader_electrons_with_the_hole": 0.19, "correction_for_the_hole's_images_already_included_eV": 2.81}}, {"line": "C 1s", "atom": "C2", "which_is": "C in AcOH, bonded to 2 O and C", "atoms_like_it_with_itself": 1, "bond_lengths_ang": {"O": [1.25, 1.3], "C": [1.49]}, "height_over_the_clean_face's_outermost_heavy_atom_ang": 0.2, "rerun": "So r²SCAN and HSE06 were run again from r²SCAN's own ground state, which stops sooner, with less of that transfer, and those are the values here. Where a transfer is real, the first value may be the better one. PBEsol's correction for the images takes the new dipole too. At first r²SCAN gave 293.89 eV.", "doubt": "Its energy was slow to settle, probably as electrons drifted into a level that the hole pulls down. So every functional's value may include some or all of that transfer, and a measured line may be split, or lie higher. ", "binding_energy_eV": {"r²SCAN": 294.14, "HSE06": 294.53, "PBEsol": 293.83}, "shifts": [{"from": "free AcOH's C bonded to 2 O and C", "eV": {"r²SCAN": -1.12, "HSE06": -0.95, "PBEsol": -1.33}, "initial-state_part_in_r²SCAN_eV": 0.78, "final-state_part_in_r²SCAN_eV": -1.9}], "in_r²SCAN": {"bader_charge_without_and_with_the_hole_e": [1.64, 0.46], "species'_gain_of_bader_electrons_with_the_hole": 0.37, "correction_for_the_hole's_images_already_included_eV": 2.76}}, {"line": "O 1s", "atom": "O3", "which_is": "O in AcOH, bonded to H and C", "atoms_like_it_with_itself": 1, "bond_lengths_ang": {"H": [1.08], "C": [1.3]}, "hydrogen_bonds": ["donated to O, 1.38 Å from the H"], "height_over_the_clean_face's_outermost_heavy_atom_ang": 0.4, "binding_energy_eV": {"r²SCAN": 538.3, "HSE06": 538.37, "PBEsol": 538.19}, "shifts": [{"from": "the substrate's own line", "eV": {"r²SCAN": 3.76, "HSE06": 3.83, "PBEsol": 3.55}, "initial-state_part_in_r²SCAN_eV": 2.1, "final-state_part_in_r²SCAN_eV": 1.66}, {"from": "free AcOH's O bonded to H and C", "eV": {"r²SCAN": -1.83, "HSE06": -1.78, "PBEsol": -1.95}, "initial-state_part_in_r²SCAN_eV": -0.03, "final-state_part_in_r²SCAN_eV": -1.8}], "in_r²SCAN": {"bader_charge_without_and_with_the_hole_e": [-1.25, -0.72], "species'_gain_of_bader_electrons_with_the_hole": 0.2, "correction_for_the_hole's_images_already_included_eV": 2.86}}, {"line": "C 1s", "atom": "C4", "which_is": "C in AcOH, bonded to 3 H and C", "atoms_like_it_with_itself": 1, "bond_lengths_ang": {"H": [1.09, 1.09, 1.09], "C": [1.49]}, "height_over_the_clean_face's_outermost_heavy_atom_ang": 0.4, "binding_energy_eV": {"r²SCAN": 290.56, "HSE06": 290.67, "PBEsol": 290.4}, "shifts": [{"from": "free AcOH's C bonded to 3 H and C", "eV": {"r²SCAN": -1.02, "HSE06": -0.94, "PBEsol": -1.16}, "initial-state_part_in_r²SCAN_eV": 0.31, "final-state_part_in_r²SCAN_eV": -1.33}], "in_r²SCAN": {"bader_charge_without_and_with_the_hole_e": [-0.05, -1.13], "species'_gain_of_bader_electrons_with_the_hole": 0.13, "correction_for_the_hole's_images_already_included_eV": 2.91}}, {"line": "Ga 2p3/2", "atom": "Ga5", "which_is": "surface Ga bonded to 4 O, and to O of the species", "atoms_like_it_with_itself": 1, "bond_lengths_ang": {"O": [1.85, 1.89, 1.89, 1.95], "species O": [2.17]}, "height_over_the_clean_face's_outermost_heavy_atom_ang": -2.4, "binding_energy_eV": {"r²SCAN": 1122.33, "HSE06": 1122.49, "PBEsol": 1122.09}, "shifts": [{"from": "the substrate's own line", "eV": {"r²SCAN": 0.61, "HSE06": 0.64, "PBEsol": 0.6}, "initial-state_part_in_r²SCAN_eV": 0.37, "final-state_part_in_r²SCAN_eV": 0.24}], "in_r²SCAN": {"bader_charge_without_and_with_the_hole_e": [1.94, 2.33], "correction_for_the_hole's_images_already_included_eV": 2.54}}], "agreement_of_the_functionals": {"shifts_whose_sign_they_agree_on": 7, "shifts_whose_sign_they_disagree_on": 0, "their_mean_span": "0.22 eV, or 13% of the shifts' mean size"}, "clean_face's_top_atoms'_binding_energies_in_r²SCAN_eV": ["O bonded to H, Ga and In, 2.7 Å deep: 535.99", "O bonded to H, Ga and In, 0.3 Å deep: 537.20", "Ga bonded to 4 O, 2.0 Å deep: 1121.90", "Ga bonded to 4 O, 2.5 Å deep: 1122.23", "O bonded to H and Ga, 0.0 Å deep: 536.09", "O bonded to H and Ga, 0.4 Å deep: 536.46", "O bonded to H and 2 Zn, 1.8 Å deep: 536.45", "O bonded to H, In and Zn, 0.5 Å deep: 535.83", "Ga bonded to 5 O, 1.8 Å deep: 1122.26"], "structure": {"about": "In Å, with z along the outward normal. The atoms with lines are numbered, and the rest of the species and the slab's nearest atoms follow.", "cell_ang": [[10.829, 0.0, 0.0], [0.318, 10.751, 0.0], [0.0, 0.0, 23.0]], "atoms": ["O1 0.00 0.00 0.00", "C2 -1.15 -0.25 0.41", "O3 -2.02 0.68 0.65", "C4 -1.58 -1.65 0.69", "Ga5 0.45 -0.13 -2.12", "H -2.64 -1.71 0.93", "H -0.99 -2.03 1.53", "H -1.35 -2.26 -0.19", "H -1.58 1.64 0.44", "O -0.92 2.82 0.16", "O 1.19 1.56 -1.97", "O 1.85 -1.36 -1.81", "O -1.40 -0.51 -2.31", "O 0.89 -0.24 -4.01", "H -1.39 3.68 0.19", "H -4.10 0.22 -0.29", "O -0.54 -3.37 -2.16", "H -2.23 -4.52 0.38", "Ga 0.54 2.92 -0.92", "O -4.37 -0.36 -1.02", "Zn 1.30 -3.15 -1.55", "Ga 0.69 1.45 -4.80", "In 2.76 -1.29 -3.85", "H 1.05 -4.27 0.78", "O -2.18 -5.28 -0.21", "In -1.39 -2.17 -3.70", "Ga -1.23 -5.02 -1.76", "O -0.81 2.24 -4.07", "H 3.16 0.80 0.66", "Ga 3.08 1.89 -1.58", "Ga -3.27 -0.26 -2.54", "O 3.86 0.61 -2.77"]}, "run_times": ["the ground state of a slab in VASP, in PBEsol and then r²SCAN and then HSE06, with its answer to a field (113 atoms): 1,654 s on 16 vCPUs (AMD EPYC).", "a core hole of a slab in VASP, in PBEsol and then r²SCAN and then HSE06, 5 runs (113 atoms): 1,003 to 2,204 s each on 16 vCPUs (AMD EPYC).", "a core hole of a slab in VASP, in r²SCAN and then HSE06 (113 atoms): 1,486 s on 16 vCPUs (AMD EPYC)."]}